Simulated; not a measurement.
{"formula": "SnO", "space_group": "Cmce", "property": "surface energy and band edges", "of": {"face": "(1 1 1)", "termination": "SnO, with O at 0.42 Å beneath it as cut"}, "method": {"name": "r²SCAN+rVV10 on a slab, with HSE06 for the band edges that are marked so", "program": "dft", "known_error": "In our tests on ten faces, ionisation energies were on average 0.4 eV off in HSE06 and 0.8 in r²SCAN, and up to 1.1 and 1.7 too low (MgO), and seven faces' affinities 0.3 and 0.4 eV off on average, and up to 0.9 and 1.2; the surface energy is untested."}, "notes": ["Layers, chains or molecules can stay where the learned potential left them, with forces under the limit, so the outer atoms' moves are unsure.", "The cut breaks 9.3 Sn–O (2.40 Å) bonds per nm², for the two new faces together.", "The slab is bare and stoichiometric. A learned potential (PET-OMat) chose its cut and starting positions, from which r²SCAN+rVV10 relaxed it, with its middle held. A reconstruction may have been missed.", "The values leave out spin–orbit coupling.", "The remaining notes are on the crystal's structure and ground state.", "The gap in r²SCAN+rVV10 is typically 20 to 30% too narrow, by our tests."], "caution": "Some of these results are doubtful; see the notes after them.", "structure": {"cell": {"a": 4.509, "b": 5.162, "c": 12.143}, "sites": [["Sn", "8f", 0, 0.1799, 0.1142], ["O", "8f", 0, 0.221, 0.9392]], "relaxed_in": "r²SCAN+rVV10", "starting_structure": "a calculated one from the Materials Project", "slab": {"atoms": 48, "thickness_A": 19.6, "surface_cell": {"a": 3.43, "b": 12.62, "gamma": 87.9}}}, "values": {"surface_energy_J_per_m2": 0.29, "ionisation_energy_eV": 5.06, "electron_affinity_eV": 3.42, "ionisation_energy_hse06_eV": 5.33, "electron_affinity_hse06_eV": 3.24, "gap_at_face_eV": 1.64, "tensile_surface_stress_averaged_over_directions_N_per_m": -0.1, "outer_atoms_move_out_from_slab_middle_A": {"O": -0.17, "Sn": -0.06}}, "measured": ["Measured on SnO (P4/nmm): electron affinity 3.8 eV (printed film about 4 nm thick, UPS).", "Measured on SnO (P4/nmm): ionisation energy 4.65 eV (film, p-type, measured in air, photoelectron spectroscopy in air)."], "ground_state": {"method": "r²SCAN+rVV10", "program": "dft", "energy_above_hull_meV_per_atom": 191, "magnetic_order": "none"}, "notes_on_the_results": {"notes": ["Relaxing forms new Sn–O bonds of 2.35 Å in place of severed ones.", "It moves Sn atoms by up to 1.4 Å, so the values are of a face that has rearranged, and may no longer end as it was cut.", "The surface stress isn't converged with thickness: a thinner slab gives 0.7 N/m.", "The remaining notes are on the crystal's structure and ground state.", "The crystal's relaxation began in space group Cmc2_1 with 8 atoms in the primitive cell, and ended within 0.03 Å of the higher symmetry of space group Cmce.", "Another structure of this formula, a measured one (COD 1100021) in space group P4/nmm, lies 152 meV per atom below the crystal."]}, "run_times": {"this_property": ["The learned potential PET-OMat, first guess at the structure, which DFT may not use (8 atoms): 10 s on 4 vCPUs (AMD EPYC).", "The learned potential PET-OMat, screening and relaxations of candidate slabs, 3 runs (at most 128 atoms): from 1.9 min (1 face) to 7.7 min (13 faces) on 16 vCPUs (AMD EPYC), summing to 12 min.", "r²SCAN+rVV10 relaxation in a fixed cell (8 atoms, 25 k-points, cell with vacuum, 4 steps): 11 s on 4 vCPUs (AMD EPYC).", "r²SCAN+rVV10 relaxation in a fixed cell, 7 runs (cell with vacuum): from 8 s (16 atoms, 25 k-points, 2 steps) to 60 s (48 atoms, 10 k-points, 9 steps) on 16 vCPUs (AMD EPYC), summing to 5.5 min.", "r²SCAN+rVV10 single point, 9 runs: from 7 s (8 atoms, 72 k-points) to 23 s (32 atoms, 4 k-points, cell with vacuum) on 4 vCPUs (AMD EPYC), summing to 2.2 min.", "r²SCAN+rVV10 single point, 6 runs (12 k-points, cell with vacuum): from 21 s (32 atoms) to 34 s (48 atoms) on 16 vCPUs (AMD EPYC), summing to 2.6 min.", "r²SCAN+rVV10 single point with band energies, 4 runs (cell with vacuum): from 16 s (16 atoms, 36 k-points, bands at 43 k-points) to 66 s (48 atoms, 12 k-points, bands at 23 k-points) on 16 vCPUs (AMD EPYC), summing to 3.5 min.", "r²SCAN+rVV10 single point with band energies, 2 runs (8 atoms, bands at 1 k-point): 7 s (98 k-points) and 7 s (50 k-points) on 4 vCPUs (AMD EPYC).", "HSE06 single point with band energies (8 atoms, 98 k-points, bands at 5 k-points): 25 s on 16 vCPUs (Intel Xeon).", "HSE06 single point, 4 runs (cell with vacuum): from 24 s (8 atoms, 16 k-points) to 12 min (32 atoms, 4 k-points) on 16 vCPUs, summing to 28 min.", "Together these used 14 vCPU-hours.", "These runs were for 4 cuts of its faces together."]}}